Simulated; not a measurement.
{"formula": "RbNaIn2Br8", "space_group": "I-4m2", "property": "relaxed structure and formation energy", "method": {"name": "r²SCAN+rVV10", "program": "dft"}, "notes": ["A learned potential took the relaxation's first steps, and DFT finished it. No distortion of lower symmetry was looked for, except any that an order of spins or orbitals brings, so the crystal may be unstable against one.", "The hull is built from a list of measured and predicted phases of these elements, in the same method. Most of those were relaxed by a learned potential and then loosely by DFT, which in a few left the potential's cell as it was.", "A label such as In1 counts that element's sites, in the structure's order.", "The formation energy is relative to bcc Rb, bcc Na, fcc In and solid Br₂.", "Our list of phases has no other structure of this formula, so none was compared.", "The gap of a halide in r²SCAN+rVV10 is typically 25 to 35% too narrow, by our tests."], "structure": {"cell": {"a": 10.395, "c": 8.63}, "sites": [["Rb", "2a", 0, 0, 0], ["Na", "2c", 0, 0.5, 0.25], ["In", "2b", 0, 0, 0.5], ["In", "2d", 0, 0.5, 0.75], ["Br", "8i", 0.1955, 0, 0.6725], ["Br", "8i", 0.3178, 0, 0.0587]], "relaxed_in": "r²SCAN+rVV10", "before_relaxation": {"source": "a calculated one from the Alexandria database", "space_group": "I-4m2", "cell": {"a": 11.117, "c": 8.581}, "sites": [["Rb", "2a", 0, 0, 0], ["Na", "2c", 0, 0.5, 0.25], ["In", "2b", 0, 0, 0.5], ["In", "2d", 0, 0.5, 0.75], ["Br", "8i", 0.1858, 0, 0.6735], ["Br", "8i", 0.3275, 0, 0.0535]]}}, "values": {"formation_energy_eV_per_atom": -1.235, "energy_above_hull_meV_per_atom": 84, "cohesive_energy_eV_per_atom": 2.83, "band_gap_eV": 3.41, "gap_is_direct": true, "least_direct_gap_eV": 3.41, "density_g_per_cm3": 3.48, "volume_Å3_per_atom": 38.86, "magnetic_order": "none", "dimensions_of_bonding": 3, "is_polar": false, "nearest_neighbours_Å": {"In–Br": 2.51, "Na–Br": 3.24, "Rb–Br": 3.34}, "neighbours": {"Rb": "8 Br (4 at 3.34 and 4 at 3.48 Å)", "Na": "8 Br (4 at 3.24 and 4 at 3.27 Å) [distorted NaBr₈ triangular dodecahedron]", "In1": "4 Br at 2.52 Å [InBr₄ tetrahedron]", "In2": "4 Br at 2.51 Å [InBr₄ tetrahedron, angles 98 to 116°]", "Br1": "1 In at 2.52 Å, 1 Na at 3.24 Å and 1 Rb at 3.48 Å", "Br2": "1 In at 2.51 Å, 1 Na at 3.27 Å and 1 Rb at 3.34 Å"}, "lowest_mixture_of_other_formulas": [{"formula": "InBr3", "space_group": "C2/m", "share_of_atoms": 0.444, "formation_energy_eV_per_atom": -1.007, "structure_is_from": "the Materials Project"}, {"formula": "Rb3In2Br9", "space_group": "P6_3/mmc", "share_of_atoms": 0.389, "formation_energy_eV_per_atom": -1.471, "structure_is_from": "Alexandria"}, {"formula": "NaBr", "space_group": "Fm-3m", "share_of_atoms": 0.167, "formation_energy_eV_per_atom": -1.8, "structure_is_from": "the Materials Project"}], "energy_above_that_mixture_meV_per_atom": 84}, "notes_on_the_results": {"notes": ["Through its 8 Br, Na shares edges with 2 In, and corners with 4 In. Through its 4 Br, In1 shares corners with 4 Na. Through its 4 Br, In2 shares edges with 2 Na. That count leaves out Rb.", "No moments survive from a start with parallel spins.", "The band gap is direct, at Γ."], "on_the_method": {"known_error": "On compounds with a large volume per atom in our tests, it missed measured formation enthalpies by 0.06 eV per atom and volumes by 1.7% on average. Its competing phases and elements may have used any of our builds. Put on one zero, their energies agreed within 0.13 meV per atom in nine of ten, but about one magnetic run in fifty ended in another state."}}, "run_times": {"relaxation_and_ground_state": ["The learned potential PET-MAD, first guess at the structure, which DFT may not use (12 atoms): 22 s on 4 vCPUs (Intel Xeon).", "r²SCAN+rVV10 single point (12 atoms, 3×3×3 k-mesh, spin-polarised): 34 s on 4 vCPUs (Intel Xeon).", "r²SCAN+rVV10 relaxation (12 atoms, 3×3×3 k-mesh, 6 steps): 30 s on 4 vCPUs (Intel Xeon).", "r²SCAN+rVV10 relaxation (12 atoms, 5×5×5 k-mesh, 2 steps): 9 s on 16 vCPUs (Intel Xeon).", "r²SCAN+rVV10 single point with band energies (12 atoms, 3×3×3 k-mesh, bands at 38 k-points): 12 s on 16 vCPUs (Intel Xeon).", "r²SCAN+rVV10 single point with band energies (12 atoms, 3×3×3 k-mesh, bands at 21 k-points): 39 s on 4 vCPUs (Intel Xeon).", "Together these used 14 vCPU-minutes."]}}